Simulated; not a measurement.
{"material": "amorphous SiO₂/largely crystalline HfO₂ with an oxide layer of 50% Tc and 50% Yb", "family": "dipole layers between amorphous silica and largely crystalline hafnia", "design": {"dopant": "Tc", "codopant": "Yb", "share": 50}, "added_cations_1e14_per_cm2": {"Tc": 3.63, "Yb": 3.63}, "method": "Learned potentials made this structure. NEP89 quenched the two films, and PET-MAD relaxed them, and then, with every mass set to 25 u, melted the middle of the stack at 5000 K, held it at 3200 K for 4.5 ps, cooled it to 1400 K in 9 ps and then to 100 K, and relaxed it. r²SCAN in VASP at 420 eV (PAW, Γ point, dipole correction) then relaxed it for up to 12 steps, towards 0.12 eV/Å. Atoms tagged 0 stayed where the potentials put them, and those tagged 2 moved as one body. A threshold shift is the vacuum step of a blank, which is the same stack with a layer of HfO₂, less this stack's. The learned potential is poor for open 4f shells, so it melted Lu in place of Yb, and only the DFT relaxation tells the two apart. There Yb is trivalent, with its 4f electrons held in the core, so their levels are left out of the gap. In trials with Tc alone, no chain of bonds joined the silica to the hafnia in 8 of 11 cells. The shift of such a cell is that of two separate faces with the oxide between them, and not of a bonded gate stack. Our DFT code has no PAW file of Eu, Gd or Yb with 4f in the core, so VASP calculated these cells. The undoped ones are our DFT code's.", "check_against_measurements": "This method missed its check: for six elements, differences between mean shifts were 0.32 V off, where 0.25 was allowed and predicting no change gives 0.44. That supports a large change's direction, and not its size. The other quantities are unchecked. No measured shift was compared for Tc. No measured shift was compared for Yb.", "limits": "There is no silicon channel, gate metal or fixed charge, and the layer was put at the interface by hand. The potentials have no explicit long-range electrostatics. PET-MAD's energies favour large dipoles more than r²SCAN's do, so it probably exaggerates differences between layers. The slab's free faces can set its gap. The melt's height is fixed by an assumed volume for each oxide, which the added thickness mostly repeats.", "note": "This is one small glass. Its step scatters from glass to glass by 0.6 to 1.2 V, depending on the layer, so only the mean of many is a prediction. A state's shares are of its weight inside VASP's PAW spheres, and another division would give other shares.", "zero_of_the_shifts": "The blank only adds HfO₂ to HfO₂, which should shift nothing, yet its vacuum step lies 0.26 ± 0.05 V from that of the stack with no layer, for an unknown cause. So the zero of these shifts is unsure by about that much, and those from the blank were mostly more negative than the measured ones.", "left_out_of_the_mean_because": "the gap was under 0.2 eV", "r2SCAN": {"vacuum_step_hafnia_less_silica_eV": 0.898, "slab_gap_eV": -0.007, "highest_filled_state_shares": {"Si": 0.0, "O": 0.94, "Hf": 0.05, "Tc": 0.0, "Yb": 0.01}, "lowest_empty_state_shares": {"Si": 0.01, "O": 0.33, "Hf": 0.0, "Tc": 0.65, "Yb": 0.0}, "threshold_shift_V": -2.811, "largest_force_left_eV_per_angstrom": 0.471, "dopants": {"Tc": {"effective_coordination_number": 3.81, "oxygen_bond_angstrom": 1.712, "share_of_its_oxygens_on_Si": 0.19, "share_of_its_oxygens_on_Hf": 0.12}, "Yb": {"effective_coordination_number": 5.18, "oxygen_bond_angstrom": 2.192, "share_of_its_oxygens_on_Si": 0.16, "share_of_its_oxygens_on_Hf": 0.58}}, "Si_O_Si_bridges": 44, "oxygens_on_one_Si": 8, "O_O_bonds": 0}, "structure_from_the_learned_potentials": {"cell_angstrom": [10.5, 10.5, 31.0], "elements": "Si Si O O O O Si Si O Si Si Si O O Si O O O O O Si Si Si O Si Si O O Si Si O Si O O O O O Si Si O O O O O O O O O O O Si O Si O O O Si O O O Si O O O O O O O O Si Si O O O O O O O O Hf Hf O Hf Hf O O Hf O O Hf Hf O O O Hf O O O O O O O Hf O O Hf Hf Hf Hf O O Hf Hf O O O Hf Hf O O O O O O Hf O O Hf Hf O O O O Hf O O Hf O O O Hf O Hf O O O O O O Tc O O Tc O O O Yb Tc O O O O O Yb O Yb O Tc O O Yb O", "tags": "0101000101110111110101010110000011101111000110111011010110100001100110101222221122222221122112121212111111122221122122211121221212122111112211111111111111111111111111111111", "positions_angstrom": [[0.085, 1.847, 6.417], [1.062, 8.182, 9.425], [5.733, 1.923, 9.079], [1.496, 3.156, 11.857], [9.48, 2.924, 5.786], [9.494, 8.159, 6.357], [8.336, 3.964, 6.412], [0.662, 9.205, 13.757], [6.788, 7.422, 6.127], [2.905, 2.554, 11.27], [6.845, 2.089, 10.278], [2.328, 10.1, 11.591], [6.843, 3.628, 5.838], [3.104, 6.834, 11.926], [4.252, 7.899, 11.499], [7.235, 7.117, 17.364], [5.602, 7.602, 12.295], [9.671, 9.606, 14.139], [8.656, 5.58, 6.308], [1.587, 9.265, 15.14], [0.212, 9.227, 6.708], [0.262, 4.117, 11.31], [4.4, 2.756, 8.684], [9.388, 3.993, 12.214], [8.275, 7.118, 6.789], [8.702, 7.036, 9.885], [2.668, 1.011, 10.896], [4.267, 8.167, 5.345], [3.259, 9.254, 6.096], [3.869, 7.798, 8.464], [1.657, 8.867, 5.984], [5.261, 3.991, 6.099], [8.877, 9.06, 18.192], [8.452, 5.479, 10.239], [0.288, 4.293, 19.797], [4.216, 2.88, 5.474], [3.724, 9.373, 11.957], [8.818, 7.535, 17.494], [7.177, 7.333, 12.453], [3.532, 3.282, 9.959], [1.594, 2.156, 5.868], [10.28, 0.24, 6.221], [2.362, 7.375, 8.892], [4.621, 7.907, 9.903], [1.376, 10.368, 12.876], [8.092, 7.309, 8.409], [8.329, 1.733, 9.712], [1.508, 9.134, 10.629], [6.949, 3.549, 11.01], [3.715, 9.208, 7.666], [8.016, 4.655, 11.563], [7.502, 9.757, 15.848], [5.203, 6.975, 6.024], [7.971, 7.844, 11.101], [8.313, 3.641, 7.993], [9.285, 7.773, 15.923], [8.456, 8.834, 14.986], [0.012, 2.103, 8.018], [10.288, 7.299, 9.84], [4.516, 6.73, 7.464], [3.172, 1.799, 6.145], [5.078, 5.465, 5.399], [3.427, 1.845, 7.756], [0.857, 5.604, 11.459], [10.29, 3.615, 9.866], [3.462, 0.288, 5.588], [4.916, 3.97, 7.711], [5.102, 0.462, 13.99], [6.369, 1.122, 11.517], [9.313, 2.744, 8.886], [1.692, 6.402, 12.633], [0.502, 9.185, 8.326], [9.676, 6.331, 18.17], [4.348, 4.242, 23.842], [1.871, 2.487, 25.6], [4.68, 5.992, 25.653], [9.93, 2.485, 25.654], [1.872, 5.989, 25.6], [8.27, 7.682, 20.197], [9.49, 6.004, 20.285], [3.238, 9.489, 24.126], [7.12, 9.49, 25.598], [5.825, 7.738, 25.228], [0.574, 4.234, 25.229], [4.348, 0.74, 23.843], [1.82, 7.74, 23.641], [0.573, 7.736, 25.228], [2.275, 9.163, 17.885], [8.254, 9.566, 21.942], [0.576, 0.735, 25.229], [8.488, 9.488, 24.126], [2.812, 4.366, 19.943], [5.678, 5.967, 21.893], [9.6, 0.736, 23.842], [4.232, 5.896, 20.37], [7.07, 7.735, 23.641], [3.828, 6.086, 18.21], [1.871, 9.487, 25.6], [3.004, 9.554, 21.993], [7.122, 5.991, 25.601], [0.428, 2.541, 21.71], [5.448, 4.301, 19.985], [6.81, 4.217, 21.506], [1.443, 1.233, 17.132], [8.272, 4.242, 20.086], [1.638, 7.794, 21.527], [1.568, 4.246, 21.547], [3.237, 5.991, 24.127], [5.823, 0.738, 25.229], [4.68, 9.488, 25.653], [7.118, 2.487, 25.598], [9.543, 9.444, 20.28], [5.369, 7.33, 17.839], [9.931, 5.986, 25.651], [1.82, 4.238, 23.643], [3.144, 7.796, 20.155], [8.487, 2.485, 24.128], [8.488, 5.986, 24.126], [4.678, 2.492, 25.655], [0.483, 9.507, 21.795], [2.952, 0.652, 19.979], [0.303, 7.788, 19.989], [9.598, 4.234, 23.843], [8.278, 2.378, 21.908], [3.238, 2.49, 24.126], [7.07, 0.738, 23.642], [2.939, 2.518, 21.957], [5.823, 4.24, 25.23], [9.519, 2.5, 20.26], [7.068, 4.24, 23.644], [8.222, 5.95, 22.014], [1.82, 0.74, 23.642], [9.599, 7.737, 23.839], [6.836, 7.64, 21.554], [5.767, 2.442, 21.743], [2.958, 5.95, 22.012], [6.849, 0.739, 21.428], [3.858, 0.328, 16.417], [4.349, 7.74, 23.84], [9.93, 9.486, 25.653], [1.599, 0.744, 21.497], [0.455, 5.988, 21.731], [4.231, 9.603, 20.153], [5.713, 9.41, 21.526], [7.364, 5.704, 12.591], [7.855, 4.484, 16.622], [1.552, 3.944, 16.707], [8.139, 0.708, 19.779], [3.831, 2.642, 17.83], [8.556, 2.972, 16.59], [5.217, 9.256, 18.219], [0.137, 0.733, 19.988], [2.388, 8.333, 16.445], [1.527, 6.889, 16.655], [9.471, 2.701, 18.011], [4.019, 7.924, 16.063], [1.193, 3.696, 14.78], [5.551, 1.773, 13.083], [7.286, 1.805, 16.692], [5.685, 7.278, 19.787], [1.812, 5.442, 13.889], [5.569, 0.762, 19.762], [4.055, 2.681, 12.423], [4.261, 2.499, 20.171], [7.677, 8.042, 13.783], [1.666, 5.202, 18.254], [2.883, 2.392, 14.965], [2.962, 1.75, 16.634], [6.587, 2.801, 13.907], [0.87, 7.761, 13.068], [7.078, 10.371, 17.9], [9.619, 2.881, 15.196]]}, "structure_after_r2SCAN": {"cell_angstrom": [10.5, 10.5, 31.0], "elements": "Si Si O O O O Si Si O Si Si Si O O Si O O O O O Si Si Si O Si Si O O Si Si O Si O O O O O Si Si O O O O O O O O O O O Si O Si O O O Si O O O Si O O O O O O O O Si Si O O O O O O O O Hf Hf O Hf Hf O O Hf O O Hf Hf O O O Hf O O O O O O O Hf O O Hf Hf Hf Hf O O Hf Hf O O O Hf Hf O O O O O O Hf O O Hf Hf O O O O Hf O O Hf O O O Hf O Hf O O O O O O Tc O O Tc O O O Yb Tc O O O O O Yb O Yb O Tc O O Yb O", "tags": "0101000101110111110101010110000011101111000110111011010110100001100110101222221122222221122112121212111111122221122122211121221212122111112211111111111111111111111111111111", "positions_angstrom": [[0.085, 1.847, 6.417], [1.036, 8.141, 9.413], [5.733, 1.923, 9.079], [1.509, 3.091, 11.84], [9.48, 2.924, 5.786], [9.494, 8.159, 6.357], [8.336, 3.964, 6.412], [0.76, 9.122, 13.79], [6.788, 7.422, 6.127], [2.887, 2.456, 11.239], [6.858, 2.043, 10.274], [2.307, 10.038, 11.557], [6.843, 3.628, 5.838], [3.183, 6.775, 11.898], [4.305, 7.865, 11.476], [7.345, 7.041, 17.278], [5.661, 7.62, 12.271], [9.759, 9.534, 14.11], [8.656, 5.58, 6.308], [1.678, 9.191, 15.164], [0.212, 9.227, 6.708], [0.282, 4.078, 11.323], [4.4, 2.756, 8.684], [9.397, 3.965, 12.208], [8.275, 7.118, 6.789], [8.706, 6.97, 9.872], [2.586, 0.938, 10.802], [4.267, 8.167, 5.345], [3.259, 9.254, 6.096], [3.869, 7.798, 8.464], [1.657, 8.867, 5.984], [5.261, 3.991, 6.099], [8.989, 8.969, 18.151], [8.422, 5.417, 10.216], [0.429, 4.212, 19.74], [4.216, 2.88, 5.474], [3.736, 9.344, 11.855], [8.925, 7.447, 17.455], [7.226, 7.298, 12.464], [3.533, 3.246, 9.968], [1.594, 2.156, 5.868], [10.28, 0.24, 6.221], [2.362, 7.375, 8.892], [4.66, 7.864, 9.874], [1.441, 10.298, 12.889], [8.092, 7.309, 8.409], [8.337, 1.708, 9.685], [1.439, 9.056, 10.652], [6.955, 3.48, 11.046], [3.715, 9.208, 7.666], [8.018, 4.609, 11.566], [7.621, 9.72, 15.829], [5.203, 6.975, 6.024], [8.03, 7.785, 11.103], [8.313, 3.641, 7.993], [9.4, 7.696, 15.88], [8.557, 8.771, 14.98], [0.012, 2.103, 8.018], [10.296, 7.194, 9.762], [4.516, 6.73, 7.464], [3.172, 1.799, 6.145], [5.078, 5.465, 5.399], [3.427, 1.845, 7.756], [0.903, 5.557, 11.456], [10.291, 3.598, 9.872], [3.462, 0.288, 5.588], [4.916, 3.97, 7.711], [5.237, 0.234, 13.927], [6.415, 1.028, 11.492], [9.313, 2.744, 8.886], [1.787, 6.321, 12.628], [0.502, 9.185, 8.326], [9.796, 6.244, 18.118], [4.475, 4.172, 23.755], [1.998, 2.417, 25.513], [4.807, 5.922, 25.567], [10.057, 2.414, 25.568], [1.998, 5.919, 25.514], [8.431, 7.604, 20.153], [9.627, 5.91, 20.234], [3.364, 9.418, 24.04], [7.247, 9.42, 25.512], [5.952, 7.668, 25.142], [0.701, 4.164, 25.143], [4.475, 0.67, 23.756], [1.947, 7.669, 23.554], [0.7, 7.665, 25.141], [2.43, 9.015, 17.895], [8.399, 9.506, 21.864], [0.703, 0.665, 25.143], [8.615, 9.418, 24.04], [2.968, 4.286, 19.87], [5.81, 5.889, 21.817], [9.727, 0.666, 23.755], [4.386, 5.807, 20.306], [7.197, 7.665, 23.554], [3.941, 6.019, 18.136], [1.998, 9.417, 25.513], [3.145, 9.482, 21.908], [7.249, 5.92, 25.514], [0.571, 2.472, 21.651], [5.602, 4.225, 19.907], [6.948, 4.142, 21.433], [1.506, 1.12, 17.107], [8.421, 4.156, 20.039], [1.785, 7.715, 21.45], [1.713, 4.169, 21.477], [3.364, 5.921, 24.04], [5.95, 0.668, 25.142], [4.806, 9.418, 25.567], [7.245, 2.417, 25.512], [9.696, 9.374, 20.22], [5.489, 7.247, 17.782], [10.058, 5.916, 25.565], [1.947, 4.168, 23.557], [3.307, 7.715, 20.092], [8.614, 2.415, 24.041], [8.614, 5.916, 24.04], [4.804, 2.421, 25.568], [0.633, 9.423, 21.706], [3.088, 0.575, 19.907], [0.462, 7.707, 19.912], [9.725, 4.164, 23.756], [8.412, 2.298, 21.839], [3.364, 2.42, 24.04], [7.197, 0.667, 23.556], [3.078, 2.446, 21.872], [5.949, 4.169, 25.144], [9.662, 2.421, 20.214], [7.194, 4.169, 23.557], [8.349, 5.874, 21.934], [1.947, 0.67, 23.555], [9.725, 7.667, 23.753], [6.969, 7.556, 21.481], [5.91, 2.356, 21.646], [3.099, 5.87, 21.928], [6.996, 0.654, 21.36], [3.87, 0.14, 16.301], [4.476, 7.67, 23.753], [10.057, 9.415, 25.567], [1.736, 0.668, 21.424], [0.599, 5.911, 21.649], [4.366, 9.535, 20.09], [5.869, 9.329, 21.426], [7.36, 5.663, 12.577], [7.932, 4.414, 16.584], [1.695, 3.836, 16.693], [8.286, 0.635, 19.718], [3.96, 2.456, 17.717], [8.636, 2.909, 16.582], [5.319, 9.159, 18.156], [0.278, 0.665, 19.94], [2.52, 8.233, 16.435], [1.65, 6.796, 16.586], [9.561, 2.648, 17.989], [4.136, 7.828, 16.022], [1.283, 3.596, 14.794], [5.564, 1.605, 13.066], [7.38, 1.734, 16.676], [5.846, 7.178, 19.707], [1.959, 5.311, 13.832], [5.719, 0.668, 19.669], [4.065, 2.454, 12.377], [4.402, 2.417, 20.07], [7.753, 7.985, 13.781], [1.794, 5.131, 18.22], [2.937, 2.232, 14.895], [3.022, 1.581, 16.568], [6.518, 2.694, 13.889], [0.99, 7.678, 13.097], [7.182, 10.301, 17.902], [9.7, 2.795, 15.189]]}, "run_times": ["melt and quench of 2 cells with the learned potential PET-MAD, 64 runs (172 atoms): 3,918 to 6,129 s each on 4 vCPUs (AMD EPYC).", "r²SCAN relaxation in VASP, 125 runs (172 atoms): 1,512 to 23,569 s each on 16 vCPUs (AMD EPYC, Intel Xeon).", "HSE06 single point in VASP, 4 runs (172 atoms): 1,584 to 2,868 s each on 16 vCPUs (AMD EPYC).", "r²SCAN relaxation in VASP, with no result as it passed its time limit, 2 runs: 24,004 s each on 16 vCPUs (AMD EPYC)."]}